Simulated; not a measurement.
{"formula": "SrGaSi", "space_group": "P-6m2", "property": "electron–phonon coupling and superconductivity", "method": {"name": "Harmonic phonons and their coupling to the electrons by linear response in r²SCAN, without spin–orbit coupling, and then the isotropic Eliashberg equations, with an assumed μ* of 0.13, the conventional value (arXiv:cond-mat/9604124), which we take at the phonons' root mean square energy", "program": "dft", "known_error": "In our tests on 39 superconductors it gave 0.3 to 5.5 times the measured transition temperature, and typically 1.3 times, on 20 its λ was typically 1.5 times the value inferred from experiment, and a few metals that hardly superconduct, or don't, got transitions of up to 12 K."}, "notes": ["The mesh of phonons stands for a supercell 17 Å wide. The electrons' smearing of 0.4 eV, with which the phonons were calculated, can hide a weak charge-density wave. For the sums over the Fermi surface, the phonons and their coupling were interpolated onto a much denser mesh.", "Our own script gets the gap at 0 K, which is Δ and not 2Δ, from the isotropic transition by Mitrović's fit, the coherence length from that gap, and the penetration depth from λ and the plasma energy, as means over directions for a crystal without defects."], "caution": "Some of these results are doubtful; see the notes after them.", "values": {"electron_phonon_coupling_lambda": 3.78, "lambda_by_the_element_that_moves": {"Sr": 0.17, "Ga": 3.03, "Si": 0.57}, "three_lowest_branches_share_of_lambda_percent": 95, "most_strongly_coupled_share_of_the_zone_that_gives_half_of_lambda_percent": 11, "superconducting_temperature_K": 8.8, "superconducting_temperature_at_other_mu_star_K": {"0.10": 9.8, "0.16": 8.0}, "superconducting_temperature_anisotropic_K": 9.0, "superconducting_temperature_by_mcmillans_formula_K": 5.1, "superconducting_temperature_by_allen_and_dynes_formula_K": 8.1, "superconducting_gap_meV": 2.1, "gap_spread_percent": 21, "london_penetration_depth_nm": 100, "coherence_length_nm": 14, "sommerfeld_coefficient_with_phonon_enhancement_mJ_per_K2_per_mol_of_formula_units": 11, "states_of_both_spins_at_fermi_level_per_eV_per_atom": 0.33, "plasma_energy_eV": 4.1, "root_mean_square_fermi_speed_1e6_m_per_s": 0.69, "coupling_weighted_logarithmic_mean_phonon_energy_meV": 2.3, "coupling_weighted_root_mean_square_phonon_energy_meV": 6.8, "lambda_times_mean_square_phonon_energy_meV2": 170, "phonon_energy_below_which_half_of_lambda_lies_meV": 2.3, "highest_phonon_energy_meV": 46}, "structure": {"cell": {"a": 4.18, "c": 4.73}, "sites": [["Sr", "1a", 0, 0, 0], ["Ga", "1d", "1/3", "2/3", 0.5], ["Si", "1f", "2/3", "1/3", 0.5]], "relaxed_in": "r²SCAN", "starting_structure": "a calculated one from the Materials Project"}, "ground_state": {"method": "r²SCAN", "program": "dft", "energy_above_hull_meV_per_atom": 0, "magnetic_order": "none"}, "notes_on_the_results": {"notes": ["Phonons under 2.3 meV give half of λ. Phonons this soft may be real, or too soft. In our test, r²SCAN gave Cd such phonons, and over twice its measured λ.", "The anisotropic transition temperature is from equations that let the gap vary over the Fermi surface, and follow the density of states away from the Fermi level. At a quarter of that temperature, the middle 90% of the states at the Fermi level have gaps of 1.98 to 2.42 meV, a spread of 21% of their mean.", "With an eighth of the points on the mesh for the Fermi surface, λ comes out within 1%, and the transition within 0.1 K. The full mesh's density of states is within 3% of the converged one. There were 4 runs, in which the phonons' mesh, the k-points and the Fermi surface's mesh stood for supercells of the following widths. At 13, 38 and 100 Å, the softest phonons depended much on their interpolation, and λ was 3.44. At 14, 43 and 114 Å, a calculated phonon was imaginary, at 0.4i meV, and λ was 3.18. At 14, 57 and 114 Å, the softest phonons depended much on their interpolation, and λ was 3.35. The run at 17, 67 and 117 Å gave this result. Since another run had very soft or imaginary phonons, the crystal may be nearly unstable, and the result is rougher than usual. Correcting the interpolated phonons on a finer mesh of k-points moves λ by an estimated 25%, so it is rougher than usual.", "Its λ is over 1.3, and one so large is often overstated. In our test, three compounds with one got about two to four times the λ that measurements give."]}, "run_times": {"this_property": ["r²SCAN single point (3 atoms, 180 k-points): 8 s on 4 vCPUs (Intel Xeon).", "r²SCAN relaxation (3 atoms, 648 k-points, 4 steps): 7 s on 4 vCPUs (Intel Xeon).", "r²SCAN relaxation (3 atoms, 3,584 k-points, 4 steps): 11 s on 16 vCPUs (Intel Xeon).", "r²SCAN DFPT electron–phonon coupling with its ground state, Boltzmann resistivity and Eliashberg equations, 2 runs (3 atoms): 6.2 min (9×9×9 k-mesh, 3×3×3 q-mesh, 24×24×24 fine k- and q-mesh) and 9.8 min (1,296 k-points, 48-point q-mesh, 24,576-point fine k- and q-mesh) on 16 vCPUs (Intel Xeon).", "r²SCAN DFPT electron–phonon coupling with its ground state, Boltzmann resistivity and Eliashberg equations, 2 runs (3 atoms): 4.5 min (3,072 k-points, 48-point q-mesh, 24,576-point fine k- and q-mesh) and 6.4 min (16×16×16 k-mesh, 4×4×4 q-mesh, 28×28×28 fine k- and q-mesh) on 60 vCPUs (Intel Xeon).", "Together these used 15 vCPU-hours."]}}